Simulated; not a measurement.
{"formula": "La12YAl3", "space_group": "P4/mmm", "property": "optical response and colour of a metal", "method": {"name": "r²SCAN", "program": "dft", "known_error": "In our tests on 21 metals, its reflectance near 633 nm missed the measured one by 4 percentage points in the median, but by 19 to 28 in copper, TiN and AuAl₂, and in an earlier test by 38 in VN."}, "notes": ["The spectrum is that of independent particles, without local fields or spin–orbit coupling. The free electrons' damping isn't calculated, but taken as 0.1 eV. The transitions between bands are smeared by 0.1 eV, and their lifetimes, which would smooth peaks and dips, are left out.", "A reflectance is a flat surface's at normal incidence, and the colour is that of its mirror reflection in daylight. They and ε are means over polarisations. The film is free-standing and has that mean ε, and the sunlight is AM1.5G. The sphere is far smaller than the wavelength, and a value for a range is a mean over photon energy.", "r²SCAN misplaces the f levels of La, so the transitions from or to them are unreliable.", "The lowest plasmon is taken as the first energy at which ε₁ rises through zero with an ε₂ under 2, or under 5 if that zero is sharp. The strongest peak of energy loss can lie far higher. Over 8 eV ε₁ often grazes zero, so the plasmon can be many eV wide, and another zero could have counted. Its energy hasn't been tested against measurement."], "structure": {"cell": {"a": 5.021, "c": 20.517}, "sites": [["La", "1a", 0, 0, 0], ["La", "1b", 0, 0, 0.5], ["La", "2g", 0, 0, 0.2583], ["La", "4i", 0, 0.5, 0.136], ["La", "4i", 0, 0.5, 0.3786], ["Y", "1c", 0.5, 0.5, 0], ["Al", "1d", 0.5, 0.5, 0.5], ["Al", "2h", 0.5, 0.5, 0.2578]], "relaxed_in": "r²SCAN", "starting_structure": "a calculated one from the Alexandria database"}, "values": {"unscreened_plasma_energy_of_free_electrons_eV": 2.89, "least_unscreened_plasma_energy_over_polarisations_eV": 2.62, "polarisation_of_plasmon_and_onset": "across c", "lowest_plasmon_eV": 9.94, "interband_onset_eV": null, "reflectance_percent": {"450 nm": 68, "550 nm": 71, "633 nm": 70, "650 nm": 70}, "permittivity_at_633_nm": {"ε1": -15, "ε2": 26}, "interband_ε2": {"0.5 eV": 89, "0.75 eV": 63, "1 eV": 50, "1.25 eV": 45, "1.5 eV": 36, "2 eV": 25, "3 eV": 8.4, "5 eV": 5.5}, "plasmonic_quality_−ε1/ε2_at_633_nm": 0.57, "colour_CIELAB": {"L*": 87, "a*": -1, "b*": 2, "C*": 2}, "sunlight_absorbed_by_an_opaque_piece_percent": 31, "daylight_through_a_10_nm_film_percent": 19, "width_of_hyperbolic_range_eV": 0.0, "absorption_of_a_small_sphere_in_water_um2_per_um3": {"400 to 700 nm": 15, "700 to 1350 nm": 3.5}, "mean_interband_ε2_from_800_to_2500_nm": 54}, "ground_state": {"method": "r²SCAN", "program": "dft", "energy_above_hull_meV_per_atom": 50, "magnetic_order": "none"}, "notes_on_the_results": {"notes": ["The free electrons' plasma energy is 2.89 eV (3.0 across c and 2.6 along c). The plasmon is given for light polarised across c, where the crystal conducts best. With the transitions between bands, the lowest plasmon lies at 9.94 eV, where that polarisation's ε₁ rises through zero and ε₂, with the free electrons' part, is 0.51.", "For light polarised across c, the ε₂ of the transitions between bands is already over 1 at 0.3 eV, the lowest energy that is looked at, so no onset is given. A clear window, in which it stays under 1 just above the plasmon, is looked for only where the plasmon lies under 5 eV.", "The absorption of a small sphere of it in water has no strong, clear peak between 0.5 and 5 eV, but rises to 96 μm² per μm³ by 5 eV. The sphere's plasmon needs ε₁ near −3.5 and a small ε₂."]}, "run_times": {"this_property": ["r²SCAN single point with independent-particle optics (16 atoms, 144 k-points, 367 bands, k·p interpolation between the k-points): 6.9 min on 4 vCPUs (AMD EPYC)."]}}